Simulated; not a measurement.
{"formula": "ZnS", "space_group": "P6_3mc", "property": "vacancy", "of": {"defect": "S vacancy", "site": ["S", "2b", "1/3", "2/3", 0.8438], "charge": 0}, "method": {"name": "r²SCAN supercell, relaxed in a fixed cell", "program": "dft", "known_error": "In 25 pure metals the vacancy's energy was 0.3 eV from the measured one on average and up to 1.1 eV off, and five vacancies other than O's in compounds with a gap were 0.2 to 1.1 eV too low; no alloy or metallic compound was checked, and of magnetic compounds only two oxides, whose O vacancies were 0.3 and 0.9 eV too high."}, "notes": ["It is in a supercell of 112 atoms that repeats every 10.1 Å.", "In the compound the chemical potential of S is at most its element's, and wherever it is lower, the vacancy costs less by as much.", "Only the neutral defect was calculated, though in a crystal with a gap a charged one may cost less.", "An element's sites are numbered in the order in which the structure lists them.", "The remaining notes are on the crystal's structure and ground state.", "The gap in r²SCAN is typically 20 to 30% too narrow, by our tests."], "structure": {"cell": {"a": 3.81, "c": 24.913}, "sites": [["Zn", "2a", 0, 0, 0], ["Zn", "2b", "1/3", "2/3", 0.1249], ["Zn", "2b", "1/3", "2/3", 0.3751], ["Zn", "2b", "1/3", "2/3", 0.75], ["S", "2a", 0, 0, 0.0937], ["S", "2b", "1/3", "2/3", 0.2186], ["S", "2b", "1/3", "2/3", 0.4688], ["S", "2b", "1/3", "2/3", 0.8438]], "relaxed_in": "r²SCAN", "starting_structure": "a measured one from the Crystallography Open Database"}, "values": {"formation_energy_with_its_atom_put_in_its_element_eV": 4.02, "the_same_with_no_atom_moved_eV": 4.6, "element_as": "orthorhombic S₈ (space group Fddd)", "change_of_net_moment_muB": 0.0}, "ground_state": {"method": "r²SCAN", "program": "dft", "energy_above_hull_meV_per_atom": 0, "magnetic_order": "none"}, "notes_on_the_results": {"notes": ["Of the sites that DFT relaxed, the cheapest is S4.", "Relaxing moves the nearest atoms: 4 Zn by between 0.51 Å inwards and 0.44 Å outwards. The distances that shorten by 0.4 Å or more, to under 3.6 Å, are 3 Zn–Zn from 3.81 to 2.89 Å.", "The crystal's gap in r²SCAN is 2.72 eV, and the vacancy leaves no level deep in it, and no free electrons or holes. Its filled levels lie in the valence band or near it, so any electrons that it frees lie that low, which doesn't rule out a deep donor.", "A learned potential (PET-OMat) gave DFT its first guesses. It also pushed the atoms around this vacancy to look for other minima, and the lowest that it reached in that way led DFT to the same energy as another starting structure. Also relaxed: S1 from its first guess, 0.01 eV higher (its largest move is Zn's 0.54 Å and its shortest new contact is Zn–Zn at 2.89 Å); S3 from its first guess, 0.01 eV higher (its largest move is Zn's 0.53 Å and its shortest new contact is Zn–Zn at 2.89 Å); S2 from its first guess, 0.02 eV higher (its largest move is Zn's 0.54 Å and its shortest new contact is Zn–Zn at 2.89 Å); S4 from the undistorted crystal, 0.09 eV higher; S1 from the undistorted crystal, 0.09 eV higher; S3 from the undistorted crystal, 0.09 eV higher; S2 from the undistorted crystal, 0.09 eV higher."]}, "run_times": {"this_property": ["The learned potential PET-OMat, relaxations of a supercell with a vacancy (111 atoms, 4 defect positions): 69 s on 16 vCPUs (Intel Xeon).", "r²SCAN relaxation in a fixed cell, 13 runs (4 k-points): from 47 s (111 atoms, 5 steps) to 95 s (111 atoms, 10 steps) on 16 vCPUs (AMD EPYC), summing to 14 min.", "r²SCAN single point, 36 runs (111 atoms): from 29 s (4 k-points) to 95 s (9 k-points) on 16 vCPUs (AMD EPYC), summing to 37 min.", "r²SCAN single point, 2 runs (16 atoms): 14 s (28 k-points) and 26 s (63 k-points) on 4 vCPUs (AMD EPYC).", "Together these used 14 vCPU-hours.", "Its runs, timed or not, include those on the perfect crystal, but not any shared ones behind its element's energy."]}}